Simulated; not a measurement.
{"material": "amorphous Ti₈₃Al₁₇ oxide", "nominal_atomic_percent": {"Al": 5.83, "O": 65.69, "Ti": 28.47}, "how_its_cells_were_made": "The learned potential PET-MAD-S 1.6 cooled 6 melts of about 102 atoms (starting temperature 2900 to 3500 K) at 63 to 77 K/ps, with its pressure corrected to DFT's, to 45% of their starting temperature, and then to 300 K in a few ps. VASP, in r²SCAN+rVV10 without spin, then relaxed each glass's atoms and volume at 0 K. Springs kept the hot anions from pairing. So fast a quench leaves more disorder than a real glass has, and the composition may really crystallise or unmix.", "cells": 6, "density": {"method": "The volume that VASP's r²SCAN+rVV10 gave after the learned potential's quench.", "known_error": "It was 4% from the measured density (root mean square) in 45 oxide glasses and dense films.", "g_per_cm3": 3.83}, "thermal_conductivity": {"method": "Calculated by the harmonic theory of Allen and Feldman, in r²SCAN+rVV10 without spin, by our plane-wave PAW DFT code. That relaxed each cell's atoms again at its volume, to 0.003 eV/Å, and found its force constants by perturbation theory, at 500 eV and Γ. They were interpolated to 4×4×4 wavevectors, with the long-ranged forces of the Born charges. A mode's diffusivity sums its couplings to the others by the heat flux, and we gave that sum's delta function a Gaussian's standard deviation of 1.2 to 1.3 meV, which is four spacings of the lower half of the modes. The modes have Bose–Einstein statistics, and the structure is frozen at every temperature. Anharmonicity, the long free paths of sound waves, any electrons' heat and a film's interfaces are left out.", "known_error": "It usually reads low, and it failed its check on films. For about 55 bulk oxide glasses at room temperature, it gave a median 0.8 of the measured value, and 0.65 to 1.1 for eight in ten. About a quarter of those were measured as diffusivities, which we multiplied by our own heat capacities. For 19 oxide and nitride films the median was 0.8 too, but that range was 0.5 to 1.6, and it predicted the changes between one laboratory's films no better than assuming none. In–Zn and In–Ga–Zn oxides read 0.45 to 0.75, and no oxide of Hf or Zr could be checked. Other temperatures are nearly unchecked, and the cold values can be much lower still, as Si₃N₄'s was at 100 K.", "numerical_tests": "In tests on three to fourteen oxide cells each, other k-points, a higher cutoff or HSE06 moved the value at 300 K by under 2%. Twice the atoms moved Al₂O₃'s by 2%, and SiO₂'s by −1 ± 8%. VASP's force constants, with our own sum, agreed within 3% in two cells.", "at_300_k_w_per_m_k": 1.26, "its_standard_error_over_the_cells": 0.03, "by_cell_at_300_k_w_per_m_k": {"1": 1.31, "2": 1.16, "3": 1.32, "4": 1.3, "5": 1.31, "6": 1.17}, "thermal_diffusivity_at_300_k_mm2_per_s": 0.477, "by_temperature_w_per_m_k": {"100 K": 0.538, "150 K": 0.811, "200 K": 1.01, "250 K": 1.16, "300 K": 1.26, "400 K": 1.4, "500 K": 1.47, "600 K": 1.52}}, "minimum_thermal_conductivity": {"method": "Cahill and Pohl's formula, for comparison, with the speeds of sound from Voigt's averages of VASP's r²SCAN+rVV10 elastic constants. For those a learned potential proposed how the ions follow a strain.", "known_error": "For about 75 oxides and nitrides, the value at 300 K was a median 1.0 times the measured one, and 0.7 to 1.6 for eight in ten. Such cells' Young's moduli average about a fifth under the measured ones, so the speeds are probably a tenth low.", "longitudinal_and_transverse_speeds_km_per_s": [6.9, 3.68], "at_300_k_w_per_m_k": 1.3, "at_high_temperature_w_per_m_k": 1.6}, "thermodynamics": {"method": "Our harmonic sums over the same r²SCAN+rVV10 modes of our DFT code, at constant volume.", "known_error": "They weren't checked against measurements. They leave out anharmonicity, expansion, the glass transition and the configurational entropy.", "heat_capacity_j_per_g_k": {"100 K": 0.233, "150 K": 0.39, "200 K": 0.518, "250 K": 0.617, "300 K": 0.691, "400 K": 0.787, "500 K": 0.844, "600 K": 0.878}, "vibrational_entropy_at_300_k_j_per_k_and_mole_of_atoms": 16.2, "zero_point_energy_mev_per_atom": 77.6}, "vibrations": {"method": "Our sums over the same harmonic r²SCAN+rVV10 modes and Allen–Feldman diffusivities of our DFT code, with the cells pooled. A participation ratio is 1 where all atoms share a mode's energy equally.", "known_error": "They weren't checked against measurements. In four cells of various glasses, VASP's wavenumbers agreed within about 5 cm⁻¹ (root mean square). So small a cell describes the lowest band poorly, and overstates a localised mode's participation ratio.", "columns": ["per cent of the modes", "their mean diffusivity in mm²/s", "per cent of the conductivity at 300 K", "their mean participation ratio at Γ", "per cent of the infrared intensity at Γ, by the Born charges of every cell"], "by_wavenumber_per_cm": {"0 to 100": [4.0, 0.968, 11.3, 0.33, 0.5], "100 to 200": [14.3, 0.595, 23.9, 0.44, 4.1], "200 to 300": [17.5, 0.506, 23.2, 0.48, 12.1], "300 to 400": [15.7, 0.445, 16.5, 0.48, 18.5], "400 to 500": [14.6, 0.376, 11.1, 0.44, 22.6], "500 to 600": [12.4, 0.324, 6.9, 0.4, 20.4], "600 to 700": [8.5, 0.285, 3.4, 0.33, 11.1], "700 to 800": [6.1, 0.314, 2.1, 0.28, 5.4], "800 to 900": [5.1, 0.295, 1.3, 0.21, 3.7], "900 to 1000": [1.7, 0.249, 0.3, 0.08, 1.6], "1000 to 1100": [0.1, 0.068, 0.0, 0.02, 0.1]}}, "dielectric_response": {"method": "Perturbation theory in r²SCAN+rVV10 by our DFT code, on a shifted 2×2×2 mesh, with the ions' part from the harmonic modes at Γ. One soft mode can dominate that part in a cell, so these are medians over every cell.", "known_error": "These weren't themselves checked against measurements. In 356 oxide cells both constants were a median 2% above those of a method in VASP, whose static constant erred by about 25% against measured oxides. That one was 1.6 to 1.8 times too high for five of nine films with much La or Zr, and only 0.4 to 0.6 of the four highest measured constants, those of Nb₂O₅, SrTa₂O₆, LaLuO₃ and a bismuth borate.", "electronic_dielectric_constant": 5.23, "static_dielectric_constant": 25.4, "mean_born_charges_e": {"Al": 3.35, "O": -2.55, "Ti": 5.18}}, "run_times": ["r²SCAN+rVV10 relaxation, perturbation theory with a field and Allen–Feldman sums in our DFT code, 6 runs (99 to 102 atoms): 432 to 609 s each on 16 vCPUs (AMD EPYC, Intel Xeon)."]}